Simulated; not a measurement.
{"formula": "RhGa12Al6", "space_group": "P-1", "property": "orbital make-up of the electronic states", "method": {"name": "r²SCAN, with Löwdin's projections of the states", "program": "our DFT code", "known_error": "In our tests on 61 crystals, our DFT code and VASP agreed within 0.05 eV on a centre and 1 point on a share nine times in ten, but another choice of orbitals often changes a share by 10 to 60% of itself, and typically moves a centre by 0.1 eV, or by 0.3 for an early metal's d and 0.7 for a metal's p."}, "notes": ["Our DFT code projects the states on free atoms' orbitals, made orthogonal by Löwdin's method, and our own script averages over energy, so counts and shares are approximate.", "A shell's centre is the mean energy of the middle 80% of its filled states, over all its element's atoms, and its marks are the means around their 10% and 90% points. Its count includes its share of the bonds, so a formally empty shell has one too.", "Energies are from the Fermi level, and states are counted down to −12 eV, or −17 for Ga 4s, Ga 4p and Al 3p. A shell may have gaps between its marks, so its centre is a mean and needn't be a level. Weight in a distant band can pull a mark far out, and the centre too.", "Densities of states are of both spins, and are converged to about 5%, except beside narrow peaks and in dips. Those at the Fermi level are averaged over about 0.1 eV, so beside a steep edge they take in its tail.", "The rest of the states lies in shells that aren't named, such as most elements' outer s, or in no orbital, as between the atoms. Most metals' empty p shells aren't projected on, so their neighbours' counts and shares take in part of that weight."], "values": {"filled_shells": {"Rh 4d": {"electrons_per_atom": 8.5, "centre_eV": -3.62, "lower_mark_eV": -5.2, "upper_mark_eV": -1.9}, "Ga 4s": {"electrons_per_atom": 1.1, "centre_eV": -5.92, "lower_mark_eV": -10.2, "upper_mark_eV": -1.5}, "Ga 4p": {"electrons_per_atom": 1.9, "centre_eV": -4.06, "lower_mark_eV": -9.1, "upper_mark_eV": -0.8}, "Al 3p": {"electrons_per_atom": 1.9, "centre_eV": -4.32, "lower_mark_eV": -9.0, "upper_mark_eV": -0.9}}, "states_at_the_fermi_level_per_eV_per_atom": 0.31, "mean_states_per_eV_per_atom_in_ranges_from_the_fermi_level": {"−1.5 to 0 eV": 0.33, "−0.3 to 0 eV": 0.3, "0 to 0.3 eV": 0.34, "0 to 1.5 eV": 0.36}, "shares_at_the_fermi_level_percent": {"Ga 4p": 50, "Al 3p": 19, "Ga 4s": 17, "Rh 4d": 5, "the rest": 10}, "states_at_the_fermi_level_per_eV_per_atom_of_its_element": {"Rh 4d": 0.27, "Ga 4s": 0.083, "Ga 4p": 0.25, "Al 3p": 0.18}}, "structure": {"cell": {"a": 5.439, "b": 8.12, "c": 8.126, "alpha": 100.23, "beta": 99.82, "gamma": 102.44}, "sites": [["Rh", "1a", 0, 0, 0], ["Ga", "2i", 0.1169, 0.2054, 0.5263], ["Ga", "2i", 0.2163, 0.5056, 0.4133], ["Ga", "2i", 0.2534, 0.5202, 0.765], ["Ga", "2i", 0.2678, 0.533, 0.0949], ["Ga", "2i", 0.323, 0.8813, 0.1776], ["Ga", "2i", 0.3953, 0.84, 0.4977], ["Al", "2i", 0.2054, 0.85, 0.7847], ["Al", "2i", 0.2458, 0.2166, 0.8608], ["Al", "2i", 0.3231, 0.2328, 0.226]], "relaxed_in": "r²SCAN", "starting_structure": "a calculated one from the Alexandria database"}, "ground_state": {"method": "r²SCAN", "program": "our DFT code", "energy_above_hull_meV_per_atom": 106, "magnetic_order": "none"}, "notes_on_the_results": {"notes": ["Within 1.5 eV of the Fermi level the density of states, per eV and atom and averaged over about 0.1 eV, is highest (0.43) at the upper end of that range. Within 1.5 eV of the Fermi level it is lowest (0.28) at −0.40 eV."]}, "run_times": {"this_property": ["Our DFT code, r²SCAN single point with density of states (19 atoms, 175 k-points, 1,053-point k-mesh for the density of states): 3.9 min on 16 vCPUs (Intel Xeon)."]}}